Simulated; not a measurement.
{"formula": "BaIrSn5", "space_group": "P4/mmm", "property": "Mössbauer parameters", "of": {"nucleus": "119Sn"}, "method": {"name": "r²SCAN", "program": "dft", "known_error": "In our tests its isomer shifts missed 27 measured ones by 0.12 mm/s on average, and its splittings were typically a quarter off, and too large for tin(II)."}, "notes": ["The parameters are for atoms at rest. Velocities are for the γ ray of 23.87 keV. The splitting has the sign of eQVzz, for the excited level's tabulated quadrupole moment Q of −132 mb (Stone, IAEA, INDC(NDS)-0833, 2021). A site's number counts its element's sites in the structure's order.", "The isomer shift is against CaSnO₃ or SnO₂, from the density at the nucleus by a straight line that is fitted to the measured shifts of 27 sites. How well it ranks similar crystals hasn't been tested.", "Spin–orbit coupling is left out, which can move the gradients at and beside Ir and Sn. In our tests it moved some heavy elements' by next to nothing, and Bi's in Bi₂Se₃ by over half.", "The remaining notes are on the crystal's structure and ground state.", "r²SCAN puts grey tin, the reference for Sn, about 0.1 eV per atom too far below white tin, the metal (against the real difference in Mehl et al., arXiv:2010.07168). So a metal's formation energy can be about 0.1 eV too high for each Sn atom, as our fit to measured intermetallics also finds, with a wide scatter. That changes its energy above the hull only where elemental Sn is a competing phase."], "values": {"sites": {"Sn1": {"isomer_shift_mm_per_s": 2.77, "quadrupole_splitting_mm_per_s": -1.27, "Vzz_1e21_V_per_m2": 15.3, "asymmetry": 0, "Vzz_axis": "along c"}, "Sn2": {"isomer_shift_mm_per_s": 2.3, "quadrupole_splitting_mm_per_s": -1.53, "Vzz_1e21_V_per_m2": 18.5, "asymmetry": 0.06, "Vzz_axis": "at right angles to c"}}, "mean_isomer_shift_mm_per_s": 2.39}, "structure": {"cell": {"a": 4.796, "c": 7.964}, "sites": [["Ba", "1a", 0, 0, 0], ["Ir", "1b", 0, 0, 0.5], ["Sn", "1c", 0.5, 0.5, 0], ["Sn", "4i", 0, 0.5, 0.3128]], "relaxed_in": "r²SCAN", "starting_structure": "a calculated one from the Alexandria database"}, "ground_state": {"method": "r²SCAN", "program": "dft", "energy_above_hull_meV_per_atom": 126, "magnetic_order": "none"}, "notes_on_the_results": {"notes": ["By Löwdin's projections, Sn1's valence shell holds 1.54 s and 2.40 p electrons, of which the p orbital along the axis of Vzz holds 0.71 electrons, and the two across it 0.85 each on average; Sn2's valence shell holds 1.48 s and 2.47 p electrons, of which the p orbital along the axis of Vzz holds 0.71 electrons, and the two across it 0.88 each on average. These counts move charge from anions to cations, so they compare only between sites with like neighbours, and to about 0.03 electron. In our tests an imbalance of under 0.2 electron followed the gradient poorly. In a few test crystals an s electron was worth about +3.6 mm/s of shift, and a p electron −0.4."]}, "run_times": {"this_property": ["r²SCAN single point with electric field gradients (7 atoms, 2,016 k-points): 16 s on 16 vCPUs (Intel Xeon).", "r²SCAN single point with electric field gradients (7 atoms, 1,000 k-points): 29 s on 4 vCPUs (Intel Xeon).", "r²SCAN single point (7 atoms, 512 k-points): 25 s on 4 vCPUs (Intel Xeon).", "Together these used 7.9 vCPU-minutes."]}}